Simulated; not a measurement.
{"formula": "Ca2PdCl8", "space_group": "C2/m", "property": "effective masses", "method": {"name": "r²SCAN+rVV10 without spin–orbit coupling or phonons, as the bare bands' conductivity masses, averaged over each edge's carriers at 300 K", "program": "The DFT code and BoltzTraP2 26.3.1", "known_error": "We have no test on bands as narrow as its holes', whose masses depend strongly on the functional, and whose real carriers often hop as small polarons, while in our tests the electrons' masses of 12 semiconductors were 8% off HSE06's."}, "notes": ["A carrier's mass is the harmonic mean over directions.", "The distance to the next band is the least at one k-point, among the states within 0.1 eV of the edge.", "Values are capped at 50 mₑ. A heavier mass is only rough, and the interpolation's noise can make it far too light.", "Coordinates of k are in the reciprocal axes of the conventional cell.", "The remaining notes are on the crystal's structure and ground state.", "In our tests on compounds of Rh, Ir, Pd, Pt or Au with oxygen or a halogen, the gap in r²SCAN+rVV10 was typically 30 to 50% narrower than HSE06's, which may itself be too wide."], "caution": "Some of these results are doubtful; see the notes after them.", "values": {"electron_mass_mₑ": 1.3, "electron_masses_by_direction_mₑ": {"along b": 0.84, "along c": 0.9, "normal to the bc plane": "over 50"}, "electron_density_of_states_mass_mₑ": 3.0, "effective_density_of_conduction_states_at_300_K_per_cm3": 1.3e+20, "conduction_bottom_at": "zone-boundary point k = (0.5, 0.5, −0.5)", "distance_to_the_next_conduction_band_eV": 0.41, "hole_mass_mₑ": 4.1, "hole_masses_by_direction_mₑ": {"along b": 1.7, "at 31° from the normal to the ab plane": 12, "at 5° from [10−1]": 28}, "hole_density_of_states_mass_mₑ": 9.0, "effective_density_of_valence_states_at_300_K_per_cm3": 6.7e+20, "valence_top_at": "near k = (0.17, 0, 0.2)", "distance_to_the_next_valence_band_eV": 0.01}, "structure": {"cell": {"a": 13.814, "b": 6.139, "c": 6.733, "beta": 92.08}, "sites": [["Ca", "4i", 0.1376, 0, 0.5468], ["Pd", "2a", 0, 0, 0], ["Cl", "4i", 0.1667, 0, 0.9509], ["Cl", "4i", 0.3151, 0, 0.4286], ["Cl", "8j", 0.0237, 0.2483, 0.2563]], "relaxed_in": "r²SCAN+rVV10", "starting_structure": "a calculated one from the Alexandria database"}, "ground_state": {"method": "r²SCAN+rVV10", "program": "dft", "energy_above_hull_meV_per_atom": 73, "magnetic_order": "none"}, "notes_on_the_results": {"notes": ["Electrons, whose edge lies at the zone-boundary point k = (0.5, 0.5, −0.5): 0.84 mₑ along b, 0.90 along c and 1200 normal to the bc plane, with a harmonic mean of 1.30. Their density-of-states mass, with all bands and valleys, is 2.97 mₑ. At the edge's own wavevector, the next band lies 0.57 eV higher. Among the states within 0.1 eV of the edge, that vertical distance falls to about 0.41 eV.", "HSE06 puts the valence top at Γ, so the holes' masses may differ from these."]}, "run_times": {"this_property": ["r²SCAN+rVV10 single point with band energies, 5 runs (11 atoms, 36 k-points): from 11 s (bands at 58 k-points) to 20 s (bands at 298 k-points) on 16 vCPUs (Intel Xeon), summing to 73 s.", "r²SCAN+rVV10 single point with band energies (11 atoms, 36 k-points, bands at 1 k-point): 13 s on 4 vCPUs (Intel Xeon).", "BoltzTraP2, band interpolation and Boltzmann transport (11 atoms, 9 bands, 575 irreducible k-points): 8 s on 4 vCPUs (AMD EPYC).", "Together these used 21 vCPU-minutes."]}}